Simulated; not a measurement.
{"material": "amorphous Ge₃₂Se₆₈", "family": "chalcogenide glasses", "design": {"Ge": 32, "As": 0, "Sb": 0, "Si": 0, "Ga": 0, "chalcogens": {"Se": 100}}, "nominal_atomic_percent": {"Ge": 32, "Se": 68.0}, "method": "A learned potential (a NEP fitted to r²SCAN-D3) cooled 16 melts of about 400 atoms from 1400 K at 0.5 K/ps in LAMMPS. The melts were cooled under 0.1 GPa, which was then released. The densities and neighbours are the potential's, at 300 K, over the 16 that stayed amorphous. The mean coordination counts an atom's neighbours, which lie within 1.18 times the sum of the covalent radii. The neighbours are counted in the same way. The rest are means over small cells, which the potential quenched faster. r²SCAN-D3 in the DFT code relaxed the atoms without spin, in a cell whose volume the potential had set, and HSE06 was run on the result. A gap lies between a cell's highest filled and lowest empty levels at Γ. The gap without tail states leaves about four orbitals per hundred atoms out of each band. The formation energy is from the elements' crystals, with no correction. The quench is many orders of magnitude faster than any real melt's, and the glass has no hydrogen or pores, so a deposited film may be denser or lighter. This composition may crystallise or unmix when it is really melted. In tests r²SCAN-D3 lowered the potential's resting cells by 20 to 75 meV/atom, so the potential's structures are approximate.", "check_against_measurements": {"summary": "This method's density was compared with 44 bulk chalcogenide glasses. It was 5% low on average and 12% low at worst, and a change between any two was off by 4.4% (root mean square). Between like glasses of one series it did no better than keeping the volume of an atom constant. The error follows the composition, for a reason that is unchecked. Ge–As–Se glasses with at most 25% Ge and at least 60% Se were 6 to 10% too light and GeS₂ 12%, while selenides with 33 to 40% Ge were within 2%, glasses with Ga within about 3%, and tellurides 0 to 5% too light. The number density is the same quantity over the known mean mass, so it has the same errors. No deposited film was compared, and nor was any gap, formation energy or coordination number.", "properties": {"density": {"bar": "met", "least_change_taken_as_resolved": "13%"}, "number density": {"bar": "met", "least_change_taken_as_resolved": "13%"}}}, "density_g_per_cm3": {"mean": 3.887, "standard_error": 0.013}, "atoms_per_nm3": {"mean": 30.422, "standard_error": 0.101}, "mean_coordination": {"mean": 2.646, "standard_error": 0.003}, "formation_energy_ev_per_atom": {"mean": -0.175, "standard_error": 0.006}, "r2scan_gap_ev": {"mean": 1.008, "standard_error": 0.106}, "r2scan_gap_without_tail_states_ev": {"mean": 1.729, "standard_error": 0.078}, "hse06_gap_ev": {"mean": 1.512, "standard_error": 0.129}, "hse06_gap_without_tail_states_ev": {"mean": 2.295, "standard_error": 0.09}, "each_glass_density_g_per_cm3": [3.952, 3.961, 3.919, 3.845, 3.817, 3.909, 3.881, 3.777, 3.932, 3.908, 3.936, 3.863, 3.911, 3.83, 3.864, 3.884], "neighbours": {"Ge": {"Ge": {"number": 0.016, "distance_angstrom": 2.56}, "Se": {"number": 3.944, "distance_angstrom": 2.394}}, "Se": {"Ge": {"number": 1.856, "distance_angstrom": 2.394}, "Se": {"number": 0.172, "distance_angstrom": 2.368}}}, "small_cells": {"asked": 6, "relaxed": 6, "with_hse06": 6, "whose_relaxation_ended_early": 0, "with_crystalline_order": 0}, "run_times": ["a learned potential's quench at 0.5 K/ps in LAMMPS, 4 melts to a run, 4 runs (400 atoms): 5,728 to 5,819 s each on 4 vCPUs (AMD EPYC).", "a learned potential's quench of 6 small cells in LAMMPS (81 atoms): 313 s on 4 vCPUs (AMD EPYC).", "r²SCAN-D3 relaxation, 6 runs (79 to 81 atoms): 140 to 628 s each on 16 vCPUs (AMD EPYC).", "r²SCAN-D3 single point, 6 runs (79 to 81 atoms): 11 to 25 s each on 16 vCPUs (AMD EPYC, Intel Xeon).", "HSE06 single point, 6 runs (79 to 81 atoms): 33 to 54 s each on 16 vCPUs (AMD EPYC, Intel Xeon)."]}